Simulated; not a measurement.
{"material": "amorphous Al₀.₅Si₀.₅O₁.₀₇N₀.₄₆ on 4H-SiC", "family": "amorphous insulators on GaN and silicon carbide", "design": {"channel": "4H-SiC", "host": "Al", "guest": "Si", "share": 0.5, "nitrogen": 0.3}, "what": "one periodic stack of amorphous Al₀.₅Si₀.₅O₁.₀₇N₀.₄₆ and 4H-SiC(0001), with two interfaces", "formula": "Al24C120H24N26O57Si144", "method": "Quenched from the melt with the learned potential PET-MAD, and partly relaxed in r²SCAN with the channel's inner planes held. The barriers use this stack's line-up, HSE06 edges for the channel, and dielectric-dependent PBE0 edges for the vibrating glass. The channel is two mirrored halves, whose backs are capped with hydrogen and face each other across a gap.", "check_against_measurements": {"summary": "Barriers for holes were compared with 18 photoemission values from three groups, mostly of simple oxides on GaN. A change of insulator within one group's values was 0.63 eV off, against 1.03 eV for predicting no change, but among the metal oxides alone it was hardly better than predicting no change. Barriers for electrons failed the same check (1.6 eV off, no better than no change), and oxynitrides, the interface's own dipole and the other properties are unchecked.", "properties": {"barrier for holes": {"bar": "missed, with an error in a change of 0.63 eV, where 0.5 was allowed and predicting no change gives 1.03", "least_change_taken_as_resolved": "0.65 eV"}}, "failed": {"barrier for electrons": "an error in a change of 1.63 eV, against a bar of 0.50 and 1.60 for predicting no change"}}, "known_limit": "Against 12 measured cases on GaN and SiC, ten of this method's conduction edges were within about 0.8 eV, as often high as low. MgO's was about 3 eV too low, and that of an oxide of Al and Ti 1.5 eV too high. So a change in the barrier for electrons between insulators was no better than predicting none.", "caveats": ["By our own rule, a cell is partly crystallised if its cations' strongest Bragg peak is over half a perfect crystal's. Glassy ones have 0.15 to 0.4 of it, and some lie between.", "The hybrid's gaps of these glasses can miss those of real films by about 2 eV either way. Silica's is 9.9 eV against a measured 8.9 (Afanas'ev and Stesmans, 2000), and MgO's barriers on GaN are 2.3 eV for holes and 0.1 for electrons, against a measured 1.2 and 2.8 (Supardan and colleagues, 2019)."], "against_photoemission": "This very pair wasn't compared. In the check's Al₂O₃ on 4H-SiC, the insulator's conduction edge over the channel's valence edge is 0.82 eV below one group's measured value, and the barrier for holes is 0.71 eV above one group's measured value. In the check's Al₂Hf₂O₇ on 4H-SiC, the insulator's conduction edge over the channel's valence edge is 0.24 eV below one group's measured value, and the barrier for holes is 1.01 eV above one group's measured value. In the check's SiO₂ on 4H-SiC, the insulator's conduction edge over the channel's valence edge is 0.13 eV above one group's measured value, and the barrier for holes is 0.88 eV above one group's measured value. Nitrogen moves the valence edge, and this design may miss by another amount.", "quench_ps": 13.8, "partly_crystallised": false, "strongest_bragg_peak_of_the_cations": 0.234, "barriers_ev": {"electrons": 2.0, "holes": 1.278}, "r2scan_gap_at_one_k_point_ev": 2.402, "largest_force_left_ev_angstrom": 0.065, "structure_from_learned_potential": {"lattice_angstrom": [[9.228, 5.328, 0.0], [-9.228, 5.328, 0.0], [0.0, 0.0, 45.359]], "sites_fractional": [["Si", 0.9974, 0.5012, 0.603], ["Si", 0.1692, 0.8376, 0.6046], ["Si", 0.9953, 0.0042, 0.6051], ["Si", 0.1641, 0.3378, 0.6043], ["Si", 0.3243, 0.6647, 0.6049], ["Si", 0.3318, 0.1783, 0.6056], ["Si", 0.4998, 0.5042, 0.603], ["Si", 0.6667, 0.8329, 0.603], ["Si", 0.4936, 0.0035, 0.6043], ["Si", 0.6653, 0.3334, 0.604], ["Si", 0.8317, 0.6632, 0.6022], ["Si", 0.8238, 0.1622, 0.6049], ["C", 0.1638, 0.6683, 0.5895], ["C", 0.3311, 0.0079, 0.5907], ["C", 0.1627, 0.169, 0.5912], ["C", 0.3321, 0.5032, 0.5899], ["C", 0.4952, 0.8332, 0.5924], ["C", 0.5001, 0.337, 0.5904], ["C", 0.6666, 0.6669, 0.5893], ["C", 0.8305, 0.0009, 0.5895], ["C", 0.6615, 0.166, 0.59], ["C", 0.8315, 0.4993, 0.5893], ["C", 0.9984, 0.8355, 0.5923], ["C", 0.9947, 0.3315, 0.591], ["Si", 0.1665, 0.6668, 0.5484], ["Si", 0.3332, 0.0023, 0.549], ["Si", 0.1658, 0.1669, 0.5491], ["Si", 0.333, 0.5008, 0.5485], ["Si", 0.4987, 0.8331, 0.5492], ["Si", 0.4998, 0.3334, 0.5487], ["Si", 0.6666, 0.6664, 0.5479], ["Si", 0.8332, 0.0006, 0.5484], ["Si", 0.6658, 0.1664, 0.5486], ["Si", 0.833, 0.4996, 0.548], ["Si", 0.9998, 0.834, 0.5491], ["Si", 0.9991, 0.3325, 0.549], ["C", 0.1667, 0.5, 0.5349], ["C", 0.3333, 0.8333, 0.5349], ["C", 0.1667, 1.0, 0.5349], ["C", 0.3333, 0.3333, 0.5349], ["C", 0.5, 0.6667, 0.5349], ["C", 0.5, 0.1667, 0.5349], ["C", 0.6667, 0.5, 0.5349], ["C", 0.8333, 0.8333, 0.5349], ["C", 0.6667, 1.0, 0.5349], ["C", 0.8333, 0.3333, 0.5349], ["C", 0.0, 0.6667, 0.5349], ["C", 0.0, 0.1667, 0.5349], ["Si", 0.1667, 0.5, 0.4931], ["Si", 0.3333, 0.8333, 0.4931], ["Si", 0.1667, 1.0, 0.4931], ["Si", 0.3333, 0.3333, 0.4931], ["Si", 0.5, 0.6667, 0.4931], ["Si", 0.5, 0.1667, 0.4931], ["Si", 0.6667, 0.5, 0.4931], ["Si", 0.8333, 0.8333, 0.4931], ["Si", 0.6667, 1.0, 0.4931], ["Si", 0.8333, 0.3333, 0.4931], ["Si", 0.0, 0.6667, 0.4931], ["Si", 0.0, 0.1667, 0.4931], ["C", 0.1667, 0.6667, 0.4792], ["C", 0.3333, 0.0, 0.4792], ["C", 0.1667, 0.1667, 0.4792], ["C", 0.3333, 0.5, 0.4792], ["C", 0.5, 0.8333, 0.4792], ["C", 0.5, 0.3333, 0.4792], ["C", 0.6667, 0.6667, 0.4792], ["C", 0.8333, 0.0, 0.4792], ["C", 0.6667, 0.1667, 0.4792], ["C", 0.8333, 0.5, 0.4792], ["C", 0.0, 0.8333, 0.4792], ["C", 0.0, 0.3333, 0.4792], ["Si", 0.1667, 0.6667, 0.4376], ["Si", 0.3333, 0.0, 0.4376], ["Si", 0.1667, 0.1667, 0.4376], ["Si", 0.3333, 0.5, 0.4376], ["Si", 0.5, 0.8333, 0.4376], ["Si", 0.5, 0.3333, 0.4376], ["Si", 0.6667, 0.6667, 0.4376], ["Si", 0.8333, 0.0, 0.4376], ["Si", 0.6667, 0.1667, 0.4376], ["Si", 0.8333, 0.5, 0.4376], ["Si", 0.0, 0.8333, 0.4376], ["Si", 0.0, 0.3333, 0.4376], ["C", 1.0, 0.5, 0.4239], ["C", 0.1667, 0.8333, 0.4239], ["C", 0.0, 0.0, 0.4239], ["C", 0.1667, 0.3333, 0.4239], ["C", 0.3333, 0.6667, 0.4239], ["C", 0.3333, 0.1667, 0.4239], ["C", 0.5, 0.5, 0.4239], ["C", 0.6667, 0.8333, 0.4239], ["C", 0.5, 1.0, 0.4239], ["C", 0.6667, 0.3333, 0.4239], ["C", 0.8333, 0.6667, 0.4239], ["C", 0.8333, 0.1667, 0.4239], ["Si", 1.0, 0.5, 0.3821], ["Si", 0.1667, 0.8333, 0.3821], ["Si", 0.0, 0.0, 0.3821], ["Si", 0.1667, 0.3333, 0.3821], ["Si", 0.3333, 0.6667, 0.3821], ["Si", 0.3333, 0.1667, 0.3821], ["Si", 0.5, 0.5, 0.3821], ["Si", 0.6667, 0.8333, 0.3821], ["Si", 0.5, 1.0, 0.3821], ["Si", 0.6667, 0.3333, 0.3821], ["Si", 0.8333, 0.6667, 0.3821], ["Si", 0.8333, 0.1667, 0.3821], ["C", 0.1667, 0.6667, 0.3682], ["C", 0.3333, 0.0, 0.3682], ["C", 0.1667, 0.1667, 0.3682], ["C", 0.3333, 0.5, 0.3682], ["C", 0.5, 0.8333, 0.3682], ["C", 0.5, 0.3333, 0.3682], ["C", 0.6667, 0.6667, 0.3682], ["C", 0.8333, 0.0, 0.3682], ["C", 0.6667, 0.1667, 0.3682], ["C", 0.8333, 0.5, 0.3682], ["C", 0.0, 0.8333, 0.3682], ["C", 0.0, 0.3333, 0.3682], ["H", 0.1667, 0.6667, 0.3446], ["H", 0.3333, 0.0, 0.3446], ["H", 0.1667, 0.1667, 0.3446], ["H", 0.3333, 0.5, 0.3446], ["H", 0.5, 0.8333, 0.3446], ["H", 0.5, 0.3333, 0.3446], ["H", 0.6667, 0.6667, 0.3446], ["H", 0.8333, 0.0, 0.3446], ["H", 0.6667, 0.1667, 0.3446], ["H", 0.8333, 0.5, 0.3446], ["H", 0.0, 0.8333, 0.3446], ["H", 0.0, 0.3333, 0.3446], ["Si", 0.0022, 0.5011, 0.0006], ["Si", 0.1673, 0.837, 0.9984], ["Si", 0.9965, 0.9954, 0.9999], ["Si", 0.1686, 0.3373, 0.9996], ["Si", 0.3326, 0.668, 0.0002], ["Si", 0.3403, 0.1787, 0.9955], ["Si", 0.5022, 0.5063, 0.0009], ["Si", 0.6661, 0.8374, 0.0021], ["Si", 0.498, 0.9975, 0.0003], ["Si", 0.6671, 0.3368, 0.0008], ["Si", 0.8379, 0.6697, 0.9985], ["Si", 0.8403, 0.1701, 0.9997], ["C", 0.1675, 0.6705, 0.0133], ["C", 0.3345, 0.0065, 0.0118], ["C", 0.1676, 0.1667, 0.0111], ["C", 0.334, 0.502, 0.0143], ["C", 0.4991, 0.8341, 0.0154], ["C", 0.5006, 0.3378, 0.0138], ["C", 0.6718, 0.6709, 0.0136], ["C", 0.8349, 0.0017, 0.0139], ["C", 0.6682, 0.1669, 0.0125], ["C", 0.8354, 0.5031, 0.0132], ["C", 0.0017, 0.834, 0.0138], ["C", 0.0031, 0.3363, 0.0149], ["Si", 0.167, 0.6676, 0.0553], ["Si", 0.3332, 0.0017, 0.0545], ["Si", 0.1674, 0.1665, 0.0545], ["Si", 0.3331, 0.5003, 0.0556], ["Si", 0.4995, 0.8334, 0.0562], ["Si", 0.4993, 0.3336, 0.0554], ["Si", 0.6679, 0.6672, 0.0555], ["Si", 0.8339, 0.0006, 0.0558], ["Si", 0.6669, 0.1664, 0.055], ["Si", 0.8338, 0.501, 0.0553], ["Si", 0.0005, 0.8333, 0.0554], ["Si", 0.0008, 0.3339, 0.0558], ["C", 0.1667, 0.5, 0.0693], ["C", 0.3333, 0.8333, 0.0693], ["C", 0.1667, 1.0, 0.0693], ["C", 0.3333, 0.3333, 0.0693], ["C", 0.5, 0.6667, 0.0693], ["C", 0.5, 0.1667, 0.0693], ["C", 0.6667, 0.5, 0.0693], ["C", 0.8333, 0.8333, 0.0693], ["C", 0.6667, 1.0, 0.0693], ["C", 0.8333, 0.3333, 0.0693], ["C", 0.0, 0.6667, 0.0693], ["C", 0.0, 0.1667, 0.0693], ["Si", 0.1667, 0.5, 0.111], ["Si", 0.3333, 0.8333, 0.111], ["Si", 0.1667, 1.0, 0.111], ["Si", 0.3333, 0.3333, 0.111], ["Si", 0.5, 0.6667, 0.111], ["Si", 0.5, 0.1667, 0.111], ["Si", 0.6667, 0.5, 0.111], ["Si", 0.8333, 0.8333, 0.111], ["Si", 0.6667, 1.0, 0.111], ["Si", 0.8333, 0.3333, 0.111], ["Si", 0.0, 0.6667, 0.111], ["Si", 0.0, 0.1667, 0.111], ["C", 0.1667, 0.6667, 0.1249], ["C", 0.3333, 0.0, 0.1249], ["C", 0.1667, 0.1667, 0.1249], ["C", 0.3333, 0.5, 0.1249], ["C", 0.5, 0.8333, 0.1249], ["C", 0.5, 0.3333, 0.1249], ["C", 0.6667, 0.6667, 0.1249], ["C", 0.8333, 0.0, 0.1249], ["C", 0.6667, 0.1667, 0.1249], ["C", 0.8333, 0.5, 0.1249], ["C", 0.0, 0.8333, 0.1249], ["C", 0.0, 0.3333, 0.1249], ["Si", 0.1667, 0.6667, 0.1665], ["Si", 0.3333, 0.0, 0.1665], ["Si", 0.1667, 0.1667, 0.1665], ["Si", 0.3333, 0.5, 0.1665], ["Si", 0.5, 0.8333, 0.1665], ["Si", 0.5, 0.3333, 0.1665], ["Si", 0.6667, 0.6667, 0.1665], ["Si", 0.8333, 0.0, 0.1665], ["Si", 0.6667, 0.1667, 0.1665], ["Si", 0.8333, 0.5, 0.1665], ["Si", 0.0, 0.8333, 0.1665], ["Si", 0.0, 0.3333, 0.1665], ["C", 1.0, 0.5, 0.1803], ["C", 0.1667, 0.8333, 0.1803], ["C", 0.0, 0.0, 0.1803], ["C", 0.1667, 0.3333, 0.1803], ["C", 0.3333, 0.6667, 0.1803], ["C", 0.3333, 0.1667, 0.1803], ["C", 0.5, 0.5, 0.1803], ["C", 0.6667, 0.8333, 0.1803], ["C", 0.5, 1.0, 0.1803], ["C", 0.6667, 0.3333, 0.1803], ["C", 0.8333, 0.6667, 0.1803], ["C", 0.8333, 0.1667, 0.1803], ["Si", 1.0, 0.5, 0.222], ["Si", 0.1667, 0.8333, 0.222], ["Si", 0.0, 0.0, 0.222], ["Si", 0.1667, 0.3333, 0.222], ["Si", 0.3333, 0.6667, 0.222], ["Si", 0.3333, 0.1667, 0.222], ["Si", 0.5, 0.5, 0.222], ["Si", 0.6667, 0.8333, 0.222], ["Si", 0.5, 1.0, 0.222], ["Si", 0.6667, 0.3333, 0.222], ["Si", 0.8333, 0.6667, 0.222], ["Si", 0.8333, 0.1667, 0.222], ["C", 0.1667, 0.6667, 0.2359], ["C", 0.3333, 0.0, 0.2359], ["C", 0.1667, 0.1667, 0.2359], ["C", 0.3333, 0.5, 0.2359], ["C", 0.5, 0.8333, 0.2359], ["C", 0.5, 0.3333, 0.2359], ["C", 0.6667, 0.6667, 0.2359], ["C", 0.8333, 0.0, 0.2359], ["C", 0.6667, 0.1667, 0.2359], ["C", 0.8333, 0.5, 0.2359], ["C", 0.0, 0.8333, 0.2359], ["C", 0.0, 0.3333, 0.2359], ["H", 0.1667, 0.6667, 0.2595], ["H", 0.3333, 0.0, 0.2595], ["H", 0.1667, 0.1667, 0.2595], ["H", 0.3333, 0.5, 0.2595], ["H", 0.5, 0.8333, 0.2595], ["H", 0.5, 0.3333, 0.2595], ["H", 0.6667, 0.6667, 0.2595], ["H", 0.8333, 0.0, 0.2595], ["H", 0.6667, 0.1667, 0.2595], ["H", 0.8333, 0.5, 0.2595], ["H", 0.0, 0.8333, 0.2595], ["H", 0.0, 0.3333, 0.2595], ["Al", 0.4518, 0.8611, 0.8715], ["O", 0.7891, 0.8306, 0.7391], ["Si", 0.0081, 0.3435, 0.9502], ["O", 0.752, 0.0392, 0.9149], ["Al", 0.497, 0.3374, 0.822], ["O", 0.3278, 0.3854, 0.9131], ["O", 0.5427, 0.6867, 0.9187], ["O", 0.7251, 0.6914, 0.6865], ["N", 0.0431, 0.7827, 0.8389], ["O", 0.0994, 0.1424, 0.7098], ["O", 0.1608, 0.7337, 0.6904], ["Al", 0.1341, 0.6036, 0.7191], ["O", 0.9967, 0.8619, 0.7088], ["Al", 0.4796, 0.4245, 0.7282], ["N", 0.9047, 0.2837, 0.7953], ["O", 0.8054, 0.6259, 0.6401], ["O", 0.5868, 0.9012, 0.7389], ["Si", 0.8119, 0.4754, 0.728], ["Si", 0.2382, 0.2672, 0.9378], ["O", 0.0613, 0.6267, 0.8938], ["N", 0.1584, 0.8345, 0.9597], ["Si", 0.1418, 0.4952, 0.6573], ["O", 0.4761, 0.0584, 0.7527], ["N", 0.1631, 0.3412, 0.9615], ["Si", 0.0038, 0.8247, 0.9455], ["N", 0.3632, 0.9602, 0.8569], ["Al", 0.6642, 0.4194, 0.8768], ["O", 0.305, 0.0857, 0.9045], ["O", 0.5728, 0.5467, 0.875], ["O", 0.8981, 0.0258, 0.8472], ["N", 0.694, 0.8222, 0.6404], ["N", 0.1872, 0.3714, 0.6419], ["O", 0.2382, 0.0864, 0.7557], ["N", 0.124, 0.4669, 0.6935], ["O", 0.7925, 0.351, 0.8796], ["N", 0.3377, 0.3837, 0.7604], ["N", 0.093, 0.1727, 0.7945], ["O", 0.8055, 0.6685, 0.8], ["O", 0.5952, 0.4101, 0.9154], ["Al", 0.9339, 0.9837, 0.7192], ["O", 0.2757, 0.9054, 0.7933], ["N", 0.7374, 0.3094, 0.7449], ["O", 0.4853, 0.0109, 0.641], ["O", 0.9393, 0.5244, 0.808], ["Si", 0.5041, 0.6852, 0.9523], ["O", 0.7387, 0.982, 0.8012], ["N", 0.6937, 0.5334, 0.7363], ["N", 0.4859, 0.5027, 0.8213], ["O", 0.3448, 0.1963, 0.8058], ["Si", 0.5133, 0.6161, 0.8501], ["O", 0.648, 0.3453, 0.8073], ["O", 0.5073, 0.5401, 0.965], ["O", 0.6254, 0.1276, 0.698], ["Al", 0.321, 0.8395, 0.6637], ["O", 0.0836, 0.3376, 0.7488], ["N", 0.5937, 0.1682, 0.9207], ["N", 0.5052, 0.5181, 0.6418], ["O", 0.9763, 0.0145, 0.6415], ["Al", 0.0679, 0.1002, 0.8328], ["O", 0.7985, 0.9838, 0.691], ["Si", 0.7012, 0.6772, 0.7219], ["Si", 0.2583, 0.216, 0.779], ["N", 0.1835, 0.0843, 0.8598], ["Si", 0.8339, 0.4803, 0.656], ["Al", 0.6352, 0.649, 0.802], ["Al", 0.1557, 0.3297, 0.7093], ["Al", 0.2919, 0.1709, 0.7029], ["O", 0.0047, 0.4825, 0.9645], ["O", 0.6496, 0.8347, 0.9655], ["N", 0.0079, 0.8558, 0.9078], ["Al", 0.6135, 0.9547, 0.7023], ["Si", 0.5386, 0.2699, 0.9389], ["N", 0.3478, 0.68, 0.9624], ["Si", 0.5745, 0.1921, 0.7298], ["Si", 0.7323, 0.9459, 0.836], ["N", 0.7906, 0.1254, 0.6425], ["O", 0.4769, 0.9708, 0.9642], ["O", 0.6637, 0.7643, 0.8355], ["Si", 0.3557, 0.1049, 0.8696], ["O", 0.289, 0.6553, 0.6421], ["O", 0.8617, 0.6863, 0.9618], ["N", 0.6852, 0.3336, 0.6418], ["Al", 0.7179, 0.9146, 0.7657], ["Al", 0.4704, 0.7158, 0.7449], ["O", 0.4955, 0.2694, 0.86], ["N", 0.4728, 0.2569, 0.718], ["Si", 0.897, 0.6404, 0.8244], ["Al", 0.5797, 0.9999, 0.931], ["Al", 0.6447, 0.1593, 0.6583], ["O", 0.4543, 0.8377, 0.6859], ["O", 0.1845, 0.4977, 0.7979], ["Al", 0.7726, 0.3399, 0.7853], ["O", 0.2796, 0.6102, 0.7461], ["N", 0.9936, 0.5011, 0.6414], ["Al", 0.9896, 0.453, 0.8823], ["O", 0.88, 0.0754, 0.7506], ["O", 0.9695, 0.9572, 0.9627], ["Si", 0.9734, 0.2033, 0.7745], ["N", 0.3321, 0.3631, 0.6932], ["O", 0.0499, 0.4209, 0.8491], ["N", 0.8708, 0.1782, 0.9626], ["N", 0.3631, 0.2223, 0.957], ["Si", 0.1301, 0.037, 0.8974], ["O", 0.8164, 0.5787, 0.8578], ["O", 0.9673, 0.3381, 0.9145], ["O", 0.415, 0.6833, 0.8607], ["Si", 0.3435, 0.3731, 0.6564], ["Al", 0.2268, 0.8946, 0.8293], ["Si", 0.8214, 0.9921, 0.6546], ["Al", 0.9026, 0.0569, 0.9371], ["Si", 0.0255, 0.4316, 0.8149], ["O", 0.4244, 0.8626, 0.9119], ["Al", 0.5051, 0.5129, 0.9107], ["O", 0.8262, 0.4763, 0.6909], ["O", 0.5235, 0.6203, 0.7219], ["Si", 0.6668, 0.6606, 0.6538], ["Si", 0.1456, 0.864, 0.7067], ["Si", 0.2328, 0.4615, 0.7669], ["O", 0.6309, 0.9726, 0.858], ["Al", 0.7679, 0.2172, 0.9055], ["O", 0.6577, 0.3444, 0.9655], ["O", 0.2118, 0.8476, 0.7385], ["O", 0.1922, 0.8449, 0.6393], ["O", 0.5737, 0.7277, 0.7762], ["Al", 0.9925, 0.726, 0.8779], ["O", 0.3348, 0.2248, 0.6409], ["O", 0.9795, 0.5679, 0.7383], ["N", 0.0851, 0.1361, 0.9194], ["Al", 0.3093, 0.8134, 0.944], ["O", 0.2668, 0.0054, 0.6895], ["Si", 0.3058, 0.9777, 0.7618]]}, "structure_after_r2scan": {"lattice_angstrom": [[9.228, 5.328, 0.0], [-9.228, 5.328, 0.0], [0.0, 0.0, 45.359]], "sites_fractional": [["Si", 0.9976, 0.4989, 0.6032], ["Si", 0.1685, 0.8344, 0.6048], ["Si", 0.9956, 0.0012, 0.6052], ["Si", 0.1643, 0.3349, 0.6043], ["Si", 0.3234, 0.6616, 0.6051], ["Si", 0.3314, 0.1744, 0.6054], ["Si", 0.4988, 0.5012, 0.6031], ["Si", 0.6663, 0.8298, 0.6033], ["Si", 0.4932, 0.0005, 0.6045], ["Si", 0.665, 0.3299, 0.6043], ["Si", 0.8313, 0.6604, 0.6023], ["Si", 0.8239, 0.1588, 0.6051], ["C", 0.1635, 0.6659, 0.5895], ["C", 0.3306, 0.0049, 0.5907], ["C", 0.1626, 0.1662, 0.5911], ["C", 0.3317, 0.5007, 0.5899], ["C", 0.4951, 0.8308, 0.5927], ["C", 0.4998, 0.3343, 0.5905], ["C", 0.666, 0.6642, 0.5894], ["C", 0.8305, 0.998, 0.5895], ["C", 0.6615, 0.1631, 0.5901], ["C", 0.8313, 0.4968, 0.5894], ["C", 0.9978, 0.8328, 0.5924], ["C", 0.9947, 0.3292, 0.5911], ["Si", 0.1663, 0.6664, 0.5485], ["Si", 0.3332, 0.0018, 0.5491], ["Si", 0.1657, 0.1664, 0.5491], ["Si", 0.333, 0.5004, 0.5486], ["Si", 0.4987, 0.8326, 0.5494], ["Si", 0.4999, 0.333, 0.5488], ["Si", 0.6664, 0.6659, 0.5481], ["Si", 0.8331, 0.0001, 0.5485], ["Si", 0.6656, 0.1659, 0.5487], ["Si", 0.833, 0.4992, 0.5482], ["Si", 0.9998, 0.8334, 0.5493], ["Si", 0.9989, 0.332, 0.5491], ["C", 0.1667, 0.5, 0.5349], ["C", 0.3333, 0.8333, 0.5349], ["C", 0.1667, 1.0, 0.5349], ["C", 0.3333, 0.3333, 0.5349], ["C", 0.5, 0.6667, 0.5349], ["C", 0.5, 0.1667, 0.5349], ["C", 0.6667, 0.5, 0.5349], ["C", 0.8333, 0.8333, 0.5349], ["C", 0.6667, 1.0, 0.5349], ["C", 0.8333, 0.3333, 0.5349], ["C", 0.0, 0.6667, 0.5349], ["C", 0.0, 0.1667, 0.5349], ["Si", 0.1667, 0.5, 0.4931], ["Si", 0.3333, 0.8333, 0.4931], ["Si", 0.1667, 1.0, 0.4931], ["Si", 0.3333, 0.3333, 0.4931], ["Si", 0.5, 0.6667, 0.4931], ["Si", 0.5, 0.1667, 0.4931], ["Si", 0.6667, 0.5, 0.4931], ["Si", 0.8333, 0.8333, 0.4931], ["Si", 0.6667, 1.0, 0.4931], ["Si", 0.8333, 0.3333, 0.4931], ["Si", 0.0, 0.6667, 0.4931], ["Si", 0.0, 0.1667, 0.4931], ["C", 0.1667, 0.6667, 0.4792], ["C", 0.3333, 0.0, 0.4792], ["C", 0.1667, 0.1667, 0.4792], ["C", 0.3333, 0.5, 0.4792], ["C", 0.5, 0.8333, 0.4792], ["C", 0.5, 0.3333, 0.4792], ["C", 0.6667, 0.6667, 0.4792], ["C", 0.8333, 0.0, 0.4792], ["C", 0.6667, 0.1667, 0.4792], ["C", 0.8333, 0.5, 0.4792], ["C", 0.0, 0.8333, 0.4792], ["C", 0.0, 0.3333, 0.4792], ["Si", 0.1667, 0.6667, 0.4376], ["Si", 0.3333, 0.0, 0.4376], ["Si", 0.1667, 0.1667, 0.4376], ["Si", 0.3333, 0.5, 0.4376], ["Si", 0.5, 0.8333, 0.4376], ["Si", 0.5, 0.3333, 0.4376], ["Si", 0.6667, 0.6667, 0.4376], ["Si", 0.8333, 0.0, 0.4376], ["Si", 0.6667, 0.1667, 0.4376], ["Si", 0.8333, 0.5, 0.4376], ["Si", 0.0, 0.8333, 0.4376], ["Si", 0.0, 0.3333, 0.4376], ["C", 1.0, 0.5, 0.4239], ["C", 0.1667, 0.8333, 0.4239], ["C", 0.0, 0.0, 0.4239], ["C", 0.1667, 0.3333, 0.4239], ["C", 0.3333, 0.6667, 0.4239], ["C", 0.3333, 0.1667, 0.4239], ["C", 0.5, 0.5, 0.4239], ["C", 0.6667, 0.8333, 0.4239], ["C", 0.5, 1.0, 0.4239], ["C", 0.6667, 0.3333, 0.4239], ["C", 0.8333, 0.6667, 0.4239], ["C", 0.8333, 0.1667, 0.4239], ["Si", 1.0, 0.5, 0.3821], ["Si", 0.1667, 0.8333, 0.3821], ["Si", 0.0, 0.0, 0.3821], ["Si", 0.1667, 0.3333, 0.3821], ["Si", 0.3333, 0.6667, 0.3821], ["Si", 0.3333, 0.1667, 0.3821], ["Si", 0.5, 0.5, 0.3821], ["Si", 0.6667, 0.8333, 0.3821], ["Si", 0.5, 1.0, 0.3821], ["Si", 0.6667, 0.3333, 0.3821], ["Si", 0.8333, 0.6667, 0.3821], ["Si", 0.8333, 0.1667, 0.3821], ["C", 0.1667, 0.6667, 0.3682], ["C", 0.3333, 0.0, 0.3682], ["C", 0.1667, 0.1667, 0.3682], ["C", 0.3333, 0.5, 0.3682], ["C", 0.5, 0.8333, 0.3682], ["C", 0.5, 0.3333, 0.3682], ["C", 0.6667, 0.6667, 0.3682], ["C", 0.8333, 0.0, 0.3682], ["C", 0.6667, 0.1667, 0.3682], ["C", 0.8333, 0.5, 0.3682], ["C", 0.0, 0.8333, 0.3682], ["C", 0.0, 0.3333, 0.3682], ["H", 0.1667, 0.6667, 0.3446], ["H", 0.3333, 0.0, 0.3446], ["H", 0.1667, 0.1667, 0.3446], ["H", 0.3333, 0.5, 0.3446], ["H", 0.5, 0.8333, 0.3446], ["H", 0.5, 0.3333, 0.3446], ["H", 0.6667, 0.6667, 0.3446], ["H", 0.8333, 0.0, 0.3446], ["H", 0.6667, 0.1667, 0.3446], ["H", 0.8333, 0.5, 0.3446], ["H", 0.0, 0.8333, 0.3446], ["H", 0.0, 0.3333, 0.3446], ["Si", 0.0023, 0.4987, 0.0007], ["Si", 0.1679, 0.835, 0.9987], ["Si", 0.9966, 0.9932, 0.0001], ["Si", 0.1702, 0.3359, 0.9998], ["Si", 0.3333, 0.6661, 0.0003], ["Si", 0.3414, 0.1771, 0.9959], ["Si", 0.5032, 0.5049, 0.0013], ["Si", 0.6663, 0.8353, 0.0021], ["Si", 0.4984, 0.9958, 0.0004], ["Si", 0.6674, 0.3352, 0.0011], ["Si", 0.8383, 0.6676, 0.9988], ["Si", 0.8411, 0.1684, 0.9998], ["C", 0.1676, 0.6684, 0.0134], ["C", 0.3351, 0.0047, 0.0121], ["C", 0.1676, 0.1647, 0.0112], ["C", 0.3349, 0.5004, 0.0146], ["C", 0.4997, 0.8328, 0.0155], ["C", 0.5016, 0.3368, 0.0141], ["C", 0.6727, 0.6697, 0.0138], ["C", 0.8348, 0.9997, 0.014], ["C", 0.6687, 0.1656, 0.0125], ["C", 0.836, 0.5012, 0.0134], ["C", 0.0023, 0.8327, 0.014], ["C", 0.0038, 0.3348, 0.015], ["Si", 0.167, 0.6671, 0.0552], ["Si", 0.3333, 0.0014, 0.0545], ["Si", 0.1673, 0.166, 0.0545], ["Si", 0.3331, 0.5, 0.0557], ["Si", 0.4996, 0.833, 0.0561], ["Si", 0.4994, 0.3334, 0.0554], ["Si", 0.6682, 0.667, 0.0555], ["Si", 0.8336, 1.0, 0.0557], ["Si", 0.667, 0.166, 0.055], ["Si", 0.8339, 0.5006, 0.0553], ["Si", 0.0005, 0.833, 0.0554], ["Si", 0.0009, 0.3336, 0.0558], ["C", 0.1667, 0.5, 0.0693], ["C", 0.3333, 0.8333, 0.0693], ["C", 0.1667, 1.0, 0.0693], ["C", 0.3333, 0.3333, 0.0693], ["C", 0.5, 0.6667, 0.0693], ["C", 0.5, 0.1667, 0.0693], ["C", 0.6667, 0.5, 0.0693], ["C", 0.8333, 0.8333, 0.0693], ["C", 0.6667, 1.0, 0.0693], ["C", 0.8333, 0.3333, 0.0693], ["C", 0.0, 0.6667, 0.0693], ["C", 0.0, 0.1667, 0.0693], ["Si", 0.1667, 0.5, 0.111], ["Si", 0.3333, 0.8333, 0.111], ["Si", 0.1667, 1.0, 0.111], ["Si", 0.3333, 0.3333, 0.111], ["Si", 0.5, 0.6667, 0.111], ["Si", 0.5, 0.1667, 0.111], ["Si", 0.6667, 0.5, 0.111], ["Si", 0.8333, 0.8333, 0.111], ["Si", 0.6667, 1.0, 0.111], ["Si", 0.8333, 0.3333, 0.111], ["Si", 0.0, 0.6667, 0.111], ["Si", 0.0, 0.1667, 0.111], ["C", 0.1667, 0.6667, 0.1249], ["C", 0.3333, 0.0, 0.1249], ["C", 0.1667, 0.1667, 0.1249], ["C", 0.3333, 0.5, 0.1249], ["C", 0.5, 0.8333, 0.1249], ["C", 0.5, 0.3333, 0.1249], ["C", 0.6667, 0.6667, 0.1249], ["C", 0.8333, 0.0, 0.1249], ["C", 0.6667, 0.1667, 0.1249], ["C", 0.8333, 0.5, 0.1249], ["C", 0.0, 0.8333, 0.1249], ["C", 0.0, 0.3333, 0.1249], ["Si", 0.1667, 0.6667, 0.1665], ["Si", 0.3333, 0.0, 0.1665], ["Si", 0.1667, 0.1667, 0.1665], ["Si", 0.3333, 0.5, 0.1665], ["Si", 0.5, 0.8333, 0.1665], ["Si", 0.5, 0.3333, 0.1665], ["Si", 0.6667, 0.6667, 0.1665], ["Si", 0.8333, 0.0, 0.1665], ["Si", 0.6667, 0.1667, 0.1665], ["Si", 0.8333, 0.5, 0.1665], ["Si", 0.0, 0.8333, 0.1665], ["Si", 0.0, 0.3333, 0.1665], ["C", 1.0, 0.5, 0.1803], ["C", 0.1667, 0.8333, 0.1803], ["C", 0.0, 0.0, 0.1803], ["C", 0.1667, 0.3333, 0.1803], ["C", 0.3333, 0.6667, 0.1803], ["C", 0.3333, 0.1667, 0.1803], ["C", 0.5, 0.5, 0.1803], ["C", 0.6667, 0.8333, 0.1803], ["C", 0.5, 1.0, 0.1803], ["C", 0.6667, 0.3333, 0.1803], ["C", 0.8333, 0.6667, 0.1803], ["C", 0.8333, 0.1667, 0.1803], ["Si", 1.0, 0.5, 0.222], ["Si", 0.1667, 0.8333, 0.222], ["Si", 0.0, 0.0, 0.222], ["Si", 0.1667, 0.3333, 0.222], ["Si", 0.3333, 0.6667, 0.222], ["Si", 0.3333, 0.1667, 0.222], ["Si", 0.5, 0.5, 0.222], ["Si", 0.6667, 0.8333, 0.222], ["Si", 0.5, 1.0, 0.222], ["Si", 0.6667, 0.3333, 0.222], ["Si", 0.8333, 0.6667, 0.222], ["Si", 0.8333, 0.1667, 0.222], ["C", 0.1667, 0.6667, 0.2359], ["C", 0.3333, 0.0, 0.2359], ["C", 0.1667, 0.1667, 0.2359], ["C", 0.3333, 0.5, 0.2359], ["C", 0.5, 0.8333, 0.2359], ["C", 0.5, 0.3333, 0.2359], ["C", 0.6667, 0.6667, 0.2359], ["C", 0.8333, 0.0, 0.2359], ["C", 0.6667, 0.1667, 0.2359], ["C", 0.8333, 0.5, 0.2359], ["C", 0.0, 0.8333, 0.2359], ["C", 0.0, 0.3333, 0.2359], ["H", 0.1667, 0.6667, 0.2595], ["H", 0.3333, 0.0, 0.2595], ["H", 0.1667, 0.1667, 0.2595], ["H", 0.3333, 0.5, 0.2595], ["H", 0.5, 0.8333, 0.2595], ["H", 0.5, 0.3333, 0.2595], ["H", 0.6667, 0.6667, 0.2595], ["H", 0.8333, 0.0, 0.2595], ["H", 0.6667, 0.1667, 0.2595], ["H", 0.8333, 0.5, 0.2595], ["H", 0.0, 0.8333, 0.2595], ["H", 0.0, 0.3333, 0.2595], ["Al", 0.454, 0.8507, 0.8715], ["O", 0.7886, 0.8169, 0.7389], ["Si", 0.0114, 0.3415, 0.9504], ["O", 0.7534, 0.036, 0.9153], ["Al", 0.4961, 0.3231, 0.8224], ["O", 0.3296, 0.3803, 0.913], ["O", 0.545, 0.6807, 0.9188], ["O", 0.7241, 0.683, 0.6867], ["N", 0.0478, 0.7759, 0.8384], ["O", 0.1008, 0.1293, 0.7093], ["O", 0.1587, 0.7208, 0.6905], ["Al", 0.134, 0.5917, 0.7195], ["O", 0.9986, 0.8511, 0.7094], ["Al", 0.4773, 0.4094, 0.7285], ["N", 0.9042, 0.2705, 0.7953], ["O", 0.8044, 0.6206, 0.6402], ["O", 0.587, 0.8871, 0.7387], ["Si", 0.8117, 0.4642, 0.7281], ["Si", 0.2403, 0.2642, 0.938], ["O", 0.0649, 0.6218, 0.8936], ["N", 0.1587, 0.8311, 0.96], ["Si", 0.1433, 0.4907, 0.6575], ["O", 0.4789, 0.0471, 0.7524], ["N", 0.1664, 0.3403, 0.9616], ["Si", 0.0033, 0.8191, 0.9457], ["N", 0.3638, 0.9495, 0.8575], ["Al", 0.6658, 0.4137, 0.8769], ["O", 0.3059, 0.0749, 0.9054], ["O", 0.5772, 0.5399, 0.8751], ["O", 0.8993, 0.0103, 0.8474], ["N", 0.6965, 0.8176, 0.6406], ["N", 0.1874, 0.3657, 0.642], ["O", 0.2384, 0.0691, 0.757], ["N", 0.1244, 0.4564, 0.6936], ["O", 0.7942, 0.3459, 0.8805], ["N", 0.3379, 0.3682, 0.761], ["N", 0.0926, 0.1582, 0.7947], ["O", 0.8073, 0.6567, 0.7999], ["O", 0.5978, 0.4067, 0.9157], ["Al", 0.9341, 0.9721, 0.7192], ["O", 0.2861, 0.8885, 0.7931], ["N", 0.7379, 0.2982, 0.7449], ["O", 0.4848, 0.0103, 0.6413], ["O", 0.9397, 0.512, 0.8083], ["Si", 0.5036, 0.6811, 0.9521], ["O", 0.7433, 0.9702, 0.8009], ["N", 0.6911, 0.5196, 0.7361], ["N", 0.4868, 0.4895, 0.8217], ["O", 0.3423, 0.1804, 0.8069], ["Si", 0.5147, 0.6053, 0.8498], ["O", 0.6468, 0.3331, 0.8069], ["O", 0.5077, 0.538, 0.9655], ["O", 0.6278, 0.1186, 0.698], ["Al", 0.3203, 0.8448, 0.6647], ["O", 0.0837, 0.3233, 0.7488], ["N", 0.597, 0.1656, 0.9216], ["N", 0.505, 0.5132, 0.642], ["O", 0.9781, 0.0118, 0.6416], ["Al", 0.0695, 0.0858, 0.833], ["O", 0.7991, 0.9759, 0.6911], ["Si", 0.6981, 0.6634, 0.7219], ["Si", 0.258, 0.2004, 0.7795], ["N", 0.1854, 0.0776, 0.861], ["Si", 0.8343, 0.4742, 0.6562], ["Al", 0.6356, 0.6333, 0.8017], ["Al", 0.1534, 0.3162, 0.7089], ["Al", 0.2927, 0.1592, 0.7008], ["O", 0.0043, 0.4783, 0.9647], ["O", 0.6485, 0.8309, 0.9655], ["N", 0.0081, 0.8493, 0.9081], ["Al", 0.612, 0.9439, 0.7024], ["Si", 0.5407, 0.2672, 0.9392], ["N", 0.3476, 0.6762, 0.9624], ["Si", 0.5754, 0.1814, 0.7295], ["Si", 0.7342, 0.9326, 0.8359], ["N", 0.7902, 0.1193, 0.6427], ["O", 0.4757, 0.9669, 0.9644], ["O", 0.6644, 0.7514, 0.835], ["Si", 0.3555, 0.0939, 0.8702], ["O", 0.2874, 0.6481, 0.6419], ["O", 0.8624, 0.6814, 0.9622], ["N", 0.6863, 0.3285, 0.642], ["Al", 0.7188, 0.9008, 0.7657], ["Al", 0.4701, 0.7024, 0.7453], ["O", 0.4968, 0.259, 0.8607], ["N", 0.4705, 0.2425, 0.7174], ["Si", 0.901, 0.6317, 0.8243], ["Al", 0.5796, 0.9955, 0.9312], ["Al", 0.6467, 0.1544, 0.6586], ["O", 0.4525, 0.8321, 0.6855], ["O", 0.1841, 0.4824, 0.7981], ["Al", 0.7732, 0.3281, 0.7854], ["O", 0.2795, 0.5954, 0.7464], ["N", 0.9941, 0.4971, 0.6417], ["Al", 0.9914, 0.4475, 0.8822], ["O", 0.8811, 0.062, 0.7505], ["O", 0.9666, 0.9511, 0.963], ["Si", 0.9731, 0.1889, 0.7748], ["N", 0.3314, 0.3519, 0.6931], ["O", 0.0491, 0.4093, 0.8493], ["N", 0.8757, 0.1761, 0.9629], ["N", 0.3658, 0.2216, 0.9574], ["Si", 0.1322, 0.031, 0.8981], ["O", 0.8205, 0.5719, 0.8578], ["O", 0.9708, 0.3344, 0.9148], ["O", 0.4166, 0.6718, 0.8611], ["Si", 0.343, 0.3676, 0.6565], ["Al", 0.233, 0.8817, 0.8288], ["Si", 0.8228, 0.9871, 0.6547], ["Al", 0.9047, 0.0533, 0.9372], ["Si", 0.0252, 0.4182, 0.8149], ["O", 0.4261, 0.8565, 0.9121], ["Al", 0.5067, 0.5076, 0.9103], ["O", 0.8259, 0.4682, 0.691], ["O", 0.5205, 0.6057, 0.7221], ["Si", 0.6664, 0.6549, 0.654], ["Si", 0.1455, 0.8501, 0.7073], ["Si", 0.2325, 0.4457, 0.767], ["O", 0.6319, 0.9592, 0.8575], ["Al", 0.7714, 0.215, 0.9067], ["O", 0.6586, 0.3433, 0.9659], ["O", 0.2149, 0.8337, 0.7385], ["O", 0.1909, 0.8398, 0.6394], ["O", 0.5747, 0.7143, 0.7763], ["Al", 0.9968, 0.722, 0.8777], ["O", 0.3344, 0.2188, 0.641], ["O", 0.979, 0.5574, 0.7385], ["N", 0.088, 0.1309, 0.9201], ["Al", 0.3093, 0.8096, 0.944], ["O", 0.2694, 0.9894, 0.6891], ["Si", 0.3093, 0.9637, 0.762]]}, "definitions": "The barrier for holes is the channel's valence edge less the insulator's, and that for electrons is the insulator's conduction edge less the channel's. By our own rule, the glass's valence edge passes over one filled level for every 20 anions, which in oxides usually puts it 0.2 to 0.7 eV under the highest, and with nitrogen can put it further. Its conduction edge passes over up to as many empty levels that are spread over fewer than ten atoms.", "run_times": ["r²SCAN and HSE06 on the channel's crystal (8 atoms): 8 s on 16 vCPUs (Intel Xeon).", "melt, quench and vibrations of the glass with PET-MAD, 6 runs (126 atoms): 1,967 to 2,327 s each on 4 vCPUs (Intel Xeon).", "r²SCAN relaxation of the glass in the DFT code, 6 runs (126 atoms): 115 to 253 s each on 16 vCPUs (AMD EPYC, Intel Xeon).", "levels of the glass in the DFT code, once with HSE06 and twice with dielectric-dependent PBE0, 6 runs (126 atoms): 173 to 290 s each on 16 vCPUs (AMD EPYC, Intel Xeon).", "melt and quench of the insulator on the channel with PET-MAD, 10 runs (299 atoms): 778 to 2,802 s each on 16 vCPUs (AMD EPYC, Intel Xeon).", "r²SCAN relaxation of the stack in the DFT code, 10 runs (395 atoms): 157 to 637 s each on 16 vCPUs (AMD EPYC, Intel Xeon)."]}